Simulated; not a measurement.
{"formula": "MgZnO2", "space_group": "Pmc2_1", "property": "a dopant's or impurity's charge states, levels and formation energy", "of": {"defect": "S on O's site", "site": ["O", "2a", 0, 0.1638, 0.6163]}, "series": ["Guests on O's site in MgZnO2 (Pmc2_1)", "S on O's site in different crystals"], "results": {"r²SCAN": {"method": {"name": "r²SCAN supercell at one k-point, searched from several starting structures in PBEsol, corrected for its size, and set against HSE06's band edges, with the energies of the states that are stable or nearly so from a larger supercell of 160 atoms", "program": "VASP 6.6.1 for the supercells and the alignment of the band edges, and our DFT code for the host's permittivities, gap in HSE06 and competing phases, with our own scripts for the search, the relaxations and the size correction", "known_error": "As it's run here, against 16 measured levels of s and p elements on a site (12 in Si or Ge), this method was 0.09 eV off on average, or 7% of the gap (34% at worst), where guessing mid-gap is 31% off. That passed our mark. It gave no value for 2 more. The tests of the method as it's run here weren't blind: the calculation, and our rules for which values count, were refined after results on those cases had been seen, though nothing was fitted to them. Formation energies were checked only for 8 interstitial 3d metals in Si, and were 0.43 eV (16%) from measured ones on average, and mostly too low.", "formation_energies": "They are VASP's, all lowered by 0.17 eV, which is our DFT code's difference from it on single points at a charge of 0, each with its own elements. That is because VASP's PAW files here are lighter. At a charge of +3 the shifted energy still lies about 0.12 eV above our DFT code's."}, "values": {"host_band_gap_in_HSE06_eV": 3.87, "stable_charges": [2, 1, 0], "further_charges_may_be_stable": true, "transition_levels": [{"charges": "+2/+1", "above_valence_band_eV": 0.41, "below_conduction_band_eV": 3.46}, {"charges": "+1/0", "above_valence_band_eV": 0.88, "below_conduction_band_eV": 2.99}], "formation_energy_with_fermi_level_at_valence_band_top_eV": {"+2": 0.11, "+1": 0.51, "0": 1.39}, "formation_energy_with_fermi_level_in_mid_gap_eV": 1.39, "growth_for_these_energies": {"favours_the_defect": "most", "chemical_potentials_from_elements_at_0_K_eV": {"S": -0.7, "O": -2.02}, "in_equilibrium_with": ["the phases into which the crystal would decompose, in its place", "solid ZnS from the Materials Project", "solid ZnO from the Materials Project"]}, "unpaired_electrons": {"+2": 0, "+1": 1, "0": 0}, "capture_of_a_carrier": {"charge_before": 1, "captures": "electron", "zero_phonon_line_eV": 2.99, "relaxation_energy_eV": 0.41, "mean_phonon_energy_meV": 60, "huang_rhys_factor": 6.8, "classical_barrier_to_nonradiative_capture_eV": 4.09, "emission_peak_if_radiative_eV": 2.58, "emission_width_at_300_K_eV": 0.41}}, "bader_charges": {"method": "Bader's partition of r²SCAN's density in our DFT code, on VASP's structures and spins, in units of e. They are usually much smaller than formal charges.", "by_the_cell's_charge": {"+3": {"guest": 0.14, "atom_that_it_replaces": -1.5, "nearest_neighbours": [{"element": "O", "count": 1, "mean_charge": -1.22, "in_the_perfect_crystal": -1.5}]}, "+2": {"guest": -0.28, "atom_that_it_replaces": -1.5, "nearest_neighbours": [{"element": "O", "count": 1, "mean_charge": -1.19, "in_the_perfect_crystal": -1.5}]}, "+1": {"guest": -1.06, "atom_that_it_replaces": -1.5, "nearest_neighbours": [{"element": "Mg", "count": 2, "mean_charge": 1.73, "in_the_perfect_crystal": 1.74}, {"element": "Zn", "count": 2, "mean_charge": 1.22, "in_the_perfect_crystal": 1.27}]}, "0": {"guest": -1.32, "atom_that_it_replaces": -1.5, "nearest_neighbours": [{"element": "Mg", "count": 2, "mean_charge": 1.72, "in_the_perfect_crystal": 1.74}, {"element": "Zn", "count": 2, "mean_charge": 1.18, "in_the_perfect_crystal": 1.27}]}}}, "second_code": {"method": "Our DFT code repeated the stable states in r²SCAN as single points on VASP's structures and spins, with its own PAW files and its own energies of the elements. It then searched each for a lower electronic state, with the spin free and the atoms held. The structures, the band edges, any change in a larger supercell and any hydrogen-like estimate are taken from the first calculation, so those aren't checked.", "levels_above_valence_band": {"(+2/+1)": {"VASP_eV": 0.41, "dft_eV": 0.46, "difference_as_percent_of_the_gap": 1.3}, "(+1/0)": {"VASP_eV": 0.88, "dft_eV": 0.91, "difference_as_percent_of_the_gap": 0.7}}, "formation_energy_from_the_elements_in_mid_gap": {"VASP_eV": 2.88, "dft_eV": 2.71, "difference_as_percent": -5.7}, "search_by_charge": {"+3": "It found no state more than 0.05 eV lower.", "+2": "It found no state more than 0.05 eV lower.", "+1": "It found no state more than 0.05 eV lower.", "0": "It found no state more than 0.05 eV lower."}}}, "HSE06": {"method": {"name": "HSE06 supercell at one k-point, with the atoms relaxed from where r²SCAN left them after a search in PBEsol, and corrected for its size, with r²SCAN's changes of energy in a larger supercell of 160 atoms", "program": "Our DFT code, after the semilocal runs in VASP 6.6.1, with our own scripts for the search, the relaxations and the size correction", "known_error": "As it's run here, against 18 measured levels of s and p elements on a site (13 in Si or Ge), this method was 0.08 eV off on average, or 9% of the gap (36% at worst), and mostly too high, where guessing mid-gap is 32% off. That passed our mark. The tests of the method as it's run here weren't blind: the calculation, and our rules for which values count, were refined after results on those cases had been seen, though nothing was fitted to them."}, "values": {"host_band_gap_eV": 3.87, "stable_charges": [2, 0], "transition_levels": [{"charges": "+2/0", "above_valence_band_eV": 0.7, "below_conduction_band_eV": 3.17}]}}, "DD-RSH-CAM": {"method": {"name": "DD-RSH-CAM supercell at one k-point, with the atoms relaxed from where r²SCAN left them after a search in PBEsol, and corrected for its size, with r²SCAN's changes of energy in a larger supercell of 160 atoms", "program": "Our DFT code, after the semilocal runs in VASP 6.6.1, with our own scripts for the search, the relaxations and the size correction", "known_error": "As it's run here, against 16 measured levels of s and p elements on a site (13 in Si or Ge), this method was 0.10 eV off on average, or 10% of the gap (42% at worst), and mostly too high, where guessing mid-gap is 31% off. That passed our mark. It gave no value for 2 more. The tests of the method as it's run here weren't blind: the calculation, and our rules for which values count, were refined after results on those cases had been seen, though nothing was fitted to them."}, "values": {"host_band_gap_eV": 5.73, "stable_charges": [4, 2, 0], "further_charges_may_be_stable": true, "transition_levels": [{"charges": "+4/+2", "above_valence_band_eV": 1.28, "below_conduction_band_eV": 4.45}, {"charges": "+2/0", "above_valence_band_eV": 1.96, "below_conduction_band_eV": 3.78}]}}}, "formation_energy_from_the_elements_in_mid_gap": {"about": "The guest comes from its element at 0 K, and any atom that it replaces returns to its own, so no compound limits their chemical potentials. The Fermi level is in the middle of HSE06's gap, and each method has its own lowest charge there. The elements have r²SCAN's structures and magnetic orders in each method, but for weak moments and moves worth under 0.05 eV, and any change that r²SCAN found in a larger supercell is added in each. Unless it's noted otherwise, the r²SCAN and rev-vdW-DF2 values are VASP's, shifted by our DFT code's difference from it on single points in r²SCAN. The HSE06 value comes from the same code and supercells as its levels, with no dispersion forces. The rev-vdW-DF2 value comes from single points in VASP on r²SCAN's structures and spins, at each charge within 0.5 eV of the lowest in r²SCAN. HSE06's and rev-vdW-DF2's formation energies haven't been checked against measurements.", "r²SCAN": {"program": "VASP, shifted towards our DFT code", "charge": 0, "energy_eV": 2.71}, "HSE06": {"program": "our DFT code", "charge": 0, "energy_eV": 2.66, "by_charge_with_fermi_level_at_valence_band_top_eV": {"+2": 1.27, "0": 2.66}}, "rev-vdW-DF2": {"program": "VASP, shifted towards our DFT code", "charge": 0, "energy_eV": 2.92}, "agreement": {"on_the_sign": "they agree", "spread_eV": 0.26, "spread_as_percent_of_the_mean_size": 9}}, "explaining_quantities": {"about": "These are for the first supercell, and the charges that came out stable, except those whose energy is only an estimate. Each functional relaxes from the last one's structure, and stops once it's predicted to gain under 8 meV more (16 in r²SCAN, after its first step), so distances may be a few hundredths of an Å off its own minimum, or still the last one's. One k-point can split bonds that should be equal, by as much as 6% for a soft centre in a narrow gap, and so a splitting of that size doesn't show a real distortion. A guest's move off its site may be false too. Orbitals are Kohn–Sham ones at the supercell's one k-point, which misses the band edges, and count from that functional's own valence-band top with no correction for the cell's charge, so they aren't transition levels. The nearest atoms needn't all be bonded.", "host_band_edges_on_r²SCAN's_structure_with_the_mean_potentials_aligned": {"r²SCAN": {"valence_band_top_eV": 0.0, "conduction_band_bottom_eV": 2.66}, "HSE06": {"valence_band_top_eV": -0.92, "conduction_band_bottom_eV": 2.95}}, "host_static_permittivity_in_r²SCAN_principal_values": [6.5, 6.9, 7.7], "r²SCAN": {"moments_and_shares": "within VASP's atomic spheres", "nearest_atoms_of_the_replaced_atom_Å": {"Mg": [1.97, 1.97], "Zn": [1.98, 1.98]}, "by_charge": {"+3": {"is_settled": false, "nearest_atoms_Å": {"O": [1.65], "Mg": [2.43], "Zn": [2.47, 2.47]}, "guest_off_its_site_Å": 0.46, "largest_move_of_a_host_atom_Å": 1.09, "the_cell's_moment_μB": 1, "moment_on_the_guest_μB": 0.24, "highest_filled_orbital": {"eV": -0.08, "percent_on_the_guest": 2}, "lowest_empty_orbital": {"eV": 0.32, "percent_on_the_guest": 26}}, "+2": {"nearest_atoms_Å": {"O": [1.75], "Zn": [2.39, 2.39], "Mg": [2.4]}, "guest_off_its_site_Å": 0.44, "largest_move_of_a_host_atom_Å": 0.99, "the_cell's_moment_μB": 0, "highest_filled_orbital": {"eV": 0.23, "percent_on_the_guest": 20}, "lowest_empty_orbital": {"eV": 2.69, "percent_on_the_guest": 26}}, "+1": {"nearest_atoms_Å": {"Zn": [2.26, 2.27], "Mg": [2.38, 2.44]}, "guest_off_its_site_Å": 0.1, "largest_move_of_a_host_atom_Å": 0.56, "the_cell's_moment_μB": 1, "moment_on_the_guest_μB": 0.22, "highest_filled_orbital": {"eV": 0.03, "percent_on_the_guest": 12}, "lowest_empty_orbital": {"eV": 0.23, "percent_on_the_guest": 23}}, "0": {"no_atom_moved_in_this_functional": true, "nearest_atoms_Å": {"Zn": [2.23, 2.23], "Mg": [2.34, 2.38]}, "guest_off_its_site_Å": 0.01, "largest_move_of_a_host_atom_Å": 0.41, "the_cell's_moment_μB": 0, "highest_filled_orbital": {"eV": 0.26, "percent_on_the_guest": 22}, "lowest_empty_orbital": {"eV": 3.62, "percent_on_the_guest": 2}}}}, "HSE06": {"moments_and_shares": "Hirshfeld's and Voronoi's, in our DFT code", "nearest_atoms_of_the_replaced_atom_Å": {"Mg": [1.97, 1.98], "Zn": [1.98, 1.98]}, "by_charge": {"+2": {"nearest_atoms_Å": {"O": [1.71], "Mg": [2.38], "Zn": [2.42, 2.42]}, "guest_off_its_site_Å": 0.46, "largest_move_of_a_host_atom_Å": 1.02, "the_cell's_moment_μB": 0, "highest_filled_orbital": {"eV": 0.47, "percent_on_the_guest": 34}, "lowest_empty_orbital": {"eV": 4.17, "percent_on_the_guest": 22}}, "0": {"nearest_atoms_Å": {"Zn": [2.25, 2.25], "Mg": [2.31, 2.37]}, "guest_off_its_site_Å": 0.03, "largest_move_of_a_host_atom_Å": 0.41, "the_cell's_moment_μB": 0, "highest_filled_orbital": {"eV": 0.47, "percent_on_the_guest": 35}, "lowest_empty_orbital": {"eV": 4.85, "percent_on_the_guest": 1}}}}, "DD-RSH-CAM": {"moments_and_shares": "Hirshfeld's and Voronoi's, in our DFT code", "nearest_atoms_of_the_replaced_atom_Å": {"Mg": [1.96, 1.97], "Zn": [1.98, 1.98]}, "by_charge": {"+4": {"nearest_atoms_Å": {"O": [1.59], "Zn": [2.28, 2.74]}, "guest_off_its_site_Å": 1.67, "largest_move_of_a_host_atom_Å": 0.9, "the_cell's_moment_μB": 0, "highest_filled_orbital": {"eV": 0.65, "percent_on_the_guest": 42}, "lowest_empty_orbital": {"eV": 6.08, "percent_on_the_guest": 10}}, "+2": {"nearest_atoms_Å": {"O": [1.68], "Mg": [2.37], "Zn": [2.46, 2.46]}, "guest_off_its_site_Å": 0.48, "largest_move_of_a_host_atom_Å": 1.03, "the_cell's_moment_μB": 0, "highest_filled_orbital": {"eV": 0.82, "percent_on_the_guest": 45}, "lowest_empty_orbital": {"eV": 6.13, "percent_on_the_guest": 17}}, "0": {"nearest_atoms_Å": {"Zn": [2.25, 2.25], "Mg": [2.33, 2.37]}, "guest_off_its_site_Å": 0.02, "largest_move_of_a_host_atom_Å": 0.42, "the_cell's_moment_μB": 0, "highest_filled_orbital": {"eV": 0.74, "percent_on_the_guest": 44}, "lowest_empty_orbital": {"eV": 6.73, "percent_on_the_guest": 1}}}}}, "structure": {"host": {"relaxed_in": "r²SCAN", "relaxed_by": "our DFT code", "cell": {"a": 3.265, "b": 5.614, "c": 5.153}, "sites": [["Mg", "2a", 0, 0.1706, 0], ["Zn", "2b", 0.5, 0.333, 0.5002], ["O", "2a", 0, 0.1638, 0.6163], ["O", "2b", 0.5, 0.3324, 0.1146]], "starting_structure": "an ordered model of a disordered alloy, made by putting other elements into a structure from the Materials Project or the Crystallography Open Database and relaxing it with the learned potential PET-OMat"}, "defect_in_r²SCAN": {"supercell_vectors_Å": [[-6.529, 5.614, 5.153], [-6.529, 5.614, -5.153], [-6.529, -5.614, 5.153]], "the_16_nearest_atoms_from_the_guest_by_charge_Å": {"+3, not settled": [["O", 0.0, -0.89, 1.38], ["Mg", 0.0, -2.05, -1.31], ["Zn", 1.83, 1.43, -0.85], ["Zn", -1.83, 1.43, -0.85], ["Mg", 0.0, 0.63, 2.65], ["O", 1.66, -2.5, -0.4], ["O", -1.66, -2.5, -0.4], ["O", 1.72, 1.42, 2.43], ["O", -1.72, 1.42, 2.43], ["O", -3.31, 0.38, -0.24], ["O", 3.31, 0.38, -0.24], ["Zn", -1.77, -2.45, 1.53], ["Zn", 1.77, -2.45, 1.53], ["O", 1.62, 1.34, -2.79], ["O", -1.62, 1.34, -2.79], ["Mg", 0.0, 0.52, -3.48]], "+2": [["O", 0.0, -1.02, 1.42], ["Zn", 1.8, 1.33, -0.85], ["Zn", -1.8, 1.33, -0.85], ["Mg", 0.0, -2.01, -1.29], ["Mg", 0.0, 0.57, 2.6], ["O", 1.67, -2.55, -0.45], ["O", -1.67, -2.55, -0.45], ["O", 1.73, 1.37, 2.41], ["O", -1.73, 1.37, 2.41], ["Zn", 1.7, -2.43, 1.51], ["Zn", -1.7, -2.43, 1.51], ["O", 3.35, 0.34, -0.28], ["O", -3.35, 0.34, -0.28], ["O", 1.63, 1.3, -2.82], ["O", -1.63, 1.3, -2.82], ["Mg", 0.0, 0.48, -3.5]], "+1": [["Zn", -1.81, 1.08, -0.81], ["Zn", 1.82, 1.08, -0.81], ["Mg", 0.0, -2.22, -0.87], ["Mg", 0.0, 0.02, 2.44], ["O", -1.68, 0.98, 2.57], ["O", 1.69, 0.98, 2.57], ["O", 0.0, -1.93, 2.62], ["O", -3.27, 0.01, -0.11], ["O", 3.28, 0.01, -0.11], ["Mg", 0.0, 0.03, -3.3], ["O", -1.65, -2.87, -0.12], ["O", 1.65, -2.87, -0.12], ["O", -1.67, 2.88, -0.12], ["O", 1.68, 2.88, -0.12], ["O", -1.65, 0.97, -2.76], ["O", 1.66, 0.97, -2.76]], "0": [["Zn", -1.83, 1.07, -0.7], ["Zn", 1.82, 1.07, -0.7], ["Mg", 0.0, -2.21, -0.77], ["Mg", 0.0, 0.04, 2.37], ["Mg", 0.0, 0.05, -3.12], ["O", 1.67, 0.99, 2.65], ["O", -1.68, 0.99, 2.65], ["O", 0.0, -1.88, 2.71], ["O", 0.0, -1.89, -2.71], ["O", 1.68, 0.99, -2.68], ["O", 1.66, -2.86, -0.03], ["O", -1.68, 0.99, -2.68], ["O", -1.66, -2.86, -0.03], ["O", 3.33, 0.02, -0.02], ["O", -3.33, 0.02, -0.02], ["O", 1.69, 2.91, -0.03]]}}}, "notes": {"on all the methods": ["Charges from +4 to −2 were calculated, in a supercell of 64 atoms whose images lie 10.0 Å apart. There, at one mean-value k-point, away from Γ, VASP relaxed 120 defect structures with PBEsol, and then, with r²SCAN, the best at each charge that the defect held. A relaxation stops, often at its first step in the second functional, once it is predicted to gain under 4 meV more in the first or 8 meV in the second (16 after its first step), and that gain is counted. One that runs out of steps may have up to 50 meV left. The size correction (after Kumagai and Oba) uses a static permittivity of 6.5 to 7.7 by axis. Of the structures in PBEsol, 44 began from random distortions on the reported site, at charges of +4, +3, +2, +1 and 0, and 24 of these came to no usable end. Where PBEsol left other forms near the best there, the lowest few were relaxed in r²SCAN too. Last, seven in PBEsol began from the best structure of a nearby charge. That stage found no clearly lower state that is counted. Each of two sites of O had its own search through the charges. The numbers here are for the site O1, on which the defect costs least in r²SCAN, to within 0.1 eV, in mid-gap.", "The levels on the other site are only for information, and are from r²SCAN's energies in the first supercell, counted from HSE06's valence-band top. On O2 it costs 0.21 eV more in mid-gap, and has (+2/+1) at 0.13 eV; (+1/0) at 0.76 eV.", "An electron that might trap itself beside it wasn't sought.", "Only the nearest neighbours are listed, so longer bonds may be left out.", "An element's sites are numbered in the order in which the structure lists them.", "Every value leaves out spin–orbit coupling, which in r²SCAN hardly changes the host's gap.", "The host was relaxed with its symmetry kept. On a coarser k-mesh that both codes took, VASP's gap with the supercell's PAW files differs from our DFT code's in HSE06 by −0.040 eV (−1.0%), and in DD-RSH-CAM by −0.059 eV (−1.0%). The conduction-band bottom is set by our DFT code's gap, so depths below it from VASP's cells would change by as much against VASP's own.", "DD-RSH-CAM's share of exact exchange comes from the electronic permittivity in r²SCAN, and wasn't made self-consistent. Fitted to the screening in the random-phase approximation on r²SCAN's bands, its inverse range is 1.39 Å⁻¹.", "The search can still miss a lower structure. In 91 settled defects of a random sample, twelve further random starting structures at each charge that they held lowered the least energy at some Fermi level by over 0.1 eV in 11, in r²SCAN's first supercell. The median of those falls was 0.4 eV (17% of the gap), and the largest 1.9 eV. Counting unstable charges too, 27 of 424 states fell by over 0.1 eV. This record's values include no such further random structures.", "To scale any error here, 0.1 eV is 2.6% of this crystal's gap in HSE06. The tests and other runs of ours that the methods' notes cite mostly used earlier builds of the programs."], "on r²SCAN": ["Aligned by the mean electrostatic potential, HSE06's valence-band top lies 0.92 eV below r²SCAN's, and its conduction-band bottom 0.29 eV above r²SCAN's, whose gap is 2.66 eV with the supercell's settings. Unless it is said below, a deep level stays put while those edges move, so its depth changes by that edge's shift.", "With r²SCAN, VASP also relaxed the states that are stable or nearly so in a larger supercell, of 160 atoms whose images lie 13.1 Å apart, and corrected them likewise. That changed their energies by +0.06 eV at +3, +0.01 eV at +2, +0.02 eV at +1, −0.04 eV at +1 with the hole trapped and −0.03 eV at 0. The results include those changes, while the structures and the relaxation that follows a capture are the first cell's. Any other charge takes the change of the nearest one that was repeated without a trapped carrier. Counting from the valence-band top, the first cell alone gave (+3/+2) at 0.08 eV; (+2/+1) at 0.40 eV; (+1/0) at 0.94 eV. Not all of that is settled.", "It isn't clear whether one of its orbitals shifts with a band edge from r²SCAN to HSE06, which leaves its level (+3/+2) unsettled.", "At a charge of 0, it has 2 Zn at 2.23 Å and 2 Mg at 2.34 to 2.38 Å, where O had 2 Mg at 1.97 Å and 2 Zn at 1.98 Å. At a charge of +1, with one unpaired electron and 47% of the atoms' spin on one S and two O, it has 2 Zn at 2.26 Å and 2 Mg at 2.38 to 2.44 Å, where O had 2 Mg at 1.97 Å and 2 Zn at 1.98 Å. At a charge of +2, it has 1 O at 1.75 Å, where O had 2 Mg at 1.97 Å and 2 Zn at 1.98 Å (of which 2 Mg are now 2.40 to 2.66 Å away and 2 Zn are now 2.39 Å away), and lies 0.4 Å off the site, and one O atom has moved 1.0 Å towards the defect's site. At a charge of +3, with one unpaired electron and 43% of the atoms' spin on one S and one O, it has 1 O at 1.65 Å, where O had 2 Mg at 1.97 Å and 2 Zn at 1.98 Å (of which 2 Mg are now 2.43 to 2.72 Å away and 2 Zn are now 2.47 Å away), and lies 0.5 Å off the site, and one O atom has moved 1.1 Å towards the defect's site.", "At a charge of +4 it or the atoms near it can rearrange, but the best such structure that was found misses being stable by 0.35 eV where it comes nearest: it has 2 O at 1.62 Å, where O had 2 Mg at 1.97 Å and 2 Zn at 1.98 Å (of which 2 Mg are now 2.83 to 3.90 Å away and 2 Zn are now 2.27 to 3.00 Å away), and lies 1.7 Å off the site, and one Zn atom has moved 0.9 Å off its site.", "These energies put the crystal 51 meV per atom above its competing phases of other formulas, so it is taken as level with them, which narrows the chemical potentials' range or fixes them.", "At a charge of +1 the defect can capture an electron from the conduction-band bottom, which frees 2.99 eV. The atoms then move, by 1.4 amu^½ Å in mass-weighted distance, and give 0.41 eV to phonons, so the emission peaks at 2.58 eV. Of that relaxation, 0.26 eV is the correction for the cell's size, mostly for the ions' polarisation beyond it. The motion and its forces are only those within the cell. By the forces that set off that motion, the phonons' mean energy is 60 meV, and so the Huang–Rhys factor is 6.8. That makes the band 0.37 eV wide at half its height in the cold, and 0.41 eV at 300 K. The two states' parabolas cross 4.1 eV up, which is the classical barrier to capture without light. Any error in HSE06's gap passes into these energies. Stiff modes rule the phonons' mean energy, so the Huang–Rhys factor is a lower bound. In our tests of an earlier version of this method in GaN, emission peaks were 0.15 to 0.9 eV too low, or 4 to 26% of its gap.", "The energy at a charge of +3 turns on whether one of its orbitals shifts with a band edge from r²SCAN to HSE06, so neither that nor its levels are settled. Whether a charge more positive than +2 is stable isn't known, since that turns on an energy that this method can't give.", "These numbers aren't settled, and are only for information. With the Fermi level at the valence-band top, the formation energy came out at 0.43 eV at a charge of +4 and 0.08 eV at +3. Counted from the valence-band top, the runs put the level (+3/+2) at 0.03 eV.", "O₂ is taken as no richer than at 1000 K and 1 bar, and all else is at 0 K. No growth is in equilibrium with so unstable a crystal. ", "The level (+2/+1) lies inside r²SCAN's own valence band, and would leave the gap if it moved with that edge to HSE06's. The level (+1/0) lies inside r²SCAN's own valence band, and would leave the gap if it moved with that edge to HSE06's. HSE06 often makes so wide a gap too narrow, by a few tenths of an eV or, in the widest, by over 2 eV, so levels may lie further from one edge or both than is given, and one just inside the true gap may be missed. The edges' error also passes into the formation energies of charged states, and of those with a shallow or localised carrier.", "The chemical potentials rest on energies at 0 K in r²SCAN, by our DFT code, of the elements, the host and any competing phases, each relaxed within its symmetry and searched for lower magnetic states in small cells. Those phases were picked from lists of known and predicted crystals by earlier calculations and learned potentials' estimates, so one may have been missed. Unmeasured cells that seem to be only the host with a little of the guest weren't counted.", "The formation energy depends only on the difference between the two chemical potentials, and other pairs may give the same."], "on HSE06": ["Our DFT code then relaxed the perfect cell and six of the defect's structures in HSE06, on the same lattice. The perfect cell's atoms moved by up to 0.01 Å, which gained 0.01 eV, and the defect's structures were given the same moves beforehand. The valence-band top and the gap of 3.87 eV are HSE06's by our DFT code for the crystal's own cell, whose atoms were relaxed likewise, but on a k-mesh and with its symmetry kept. That hardly changed the gap.", "At each structure's end our DFT code searched for a lower electronic state, with the net spin free. The atoms were held in that search, so it can miss a state that is lower only once they have moved. For the states that count it found none more than 0.03 eV lower.", "With r²SCAN, VASP also relaxed the states that are stable or nearly so in a larger supercell, of 160 atoms whose images lie 13.1 Å apart, and corrected them likewise. That changed their energies by +0.06 eV at +3, +0.01 eV at +2, +0.02 eV at +1 and −0.03 eV at 0. HSE06 wasn't run in that cell, and its energies at those charges are given the same changes. Any other charge takes the change of the nearest one that was repeated without a trapped carrier. Where its own hole is spread and not trapped, that state takes the change of the one without it.", "As the Fermi level rises through the gap, the defect's charge goes from +2 to 0. (+2/0) lies 0.70 eV above the valence-band top and 3.17 eV below the conduction-band bottom. It takes more than one electron at once (negative U), and there the charge +1 lies 0.20 eV higher. No negative state was found to be stable in the gap.", "Counting from the valence-band top, the study from r²SCAN's energies, in the same gap, has (+3/+2) at 0.03 eV; (+2/+1) at 0.41 eV; (+1/0) at 0.88 eV. Not all of that study's levels are settled.", "At a charge of 0, it has 2 Zn at 2.25 Å and 2 Mg at 2.31 to 2.37 Å, where O had 2 Mg at 1.98 Å and 2 Zn at 1.98 Å. At a charge of +2, it has 1 O at 1.71 Å, where O had 2 Mg at 1.98 Å and 2 Zn at 1.98 Å (of which 2 Mg are now 2.38 to 2.65 Å away and 2 Zn are now 2.42 Å away), and lies 0.5 Å off the site, and one O atom has moved 1.0 Å towards the defect's site.", "At a charge of +4 it can rearrange, but the best such structure that was found misses being stable by 0.06 eV where it comes nearest: it has 2 O at 1.60 Å, where O had 2 Mg at 1.98 Å and 2 Zn at 1.98 Å (of which 2 Mg are now 2.84 to 3.92 Å away and 2 Zn are now 2.28 to 2.99 Å away), and lies 1.6 Å off the site, and one Zn atom has moved 0.9 Å off its site.", "The defect's own relaxation in HSE06 gained 0.03 eV at +4, 0.15 eV at +3, 0.04 eV at +2, 0.02 eV at +1 and 0.01 eV at 0.", "The following capture's numbers are only for information, and aren't settled, since one of its two states isn't counted as stable. At a charge of +2 the defect can capture an electron from the conduction-band bottom, which frees 2.97 eV. The atoms then move, by 8.2 amu^½ Å in mass-weighted distance, and give 2.72 eV to phonons, so the emission peaks at 0.25 eV. Of that relaxation, 0.29 eV is the correction for the cell's size, mostly for the ions' polarisation beyond it. The motion and its forces are only those within the cell. By the forces that set off that motion, the phonons' mean energy is 28 meV, and so the Huang–Rhys factor is 97. That makes the band 0.65 eV wide at half its height in the cold, and 0.93 eV at 300 K. The two states' parabolas cross 0.01 eV up, which is the classical barrier to capture without light. Any error in HSE06's gap passes into these energies. This capture is at the level (+2/+1), 0.90 eV above the valence-band top and 2.97 eV below the conduction-band bottom. That isn't among the levels above, since the state at a charge of +1 misses being stable by 0.20 eV where it comes nearest. In that state, with one unpaired electron and 47% of the atoms' spin on one S, it has 2 Zn at 2.32 Å and 2 Mg at 2.39 to 2.45 Å, where O had 2 Mg at 1.98 Å and 2 Zn at 1.98 Å.", "HSE06 often makes so wide a gap too narrow, by a few tenths of an eV or, in the widest, by over 2 eV, so levels may lie further from one edge or both than is given, and one just inside the true gap may be missed."], "on DD-RSH-CAM": ["Our DFT code then relaxed the perfect cell and six of the defect's structures in DD-RSH-CAM, on the same lattice. The perfect cell's atoms moved by up to 0.01 Å, which gained 0.01 eV, and the defect's structures were given the same moves beforehand. The valence-band top and the gap of 5.73 eV are DD-RSH-CAM's by our DFT code for the crystal's own cell, whose atoms were relaxed likewise, but on a k-mesh and with its symmetry kept. That widened the gap by 0.01 eV. DD-RSH-CAM's share of exact exchange falls from 100% at short range to 30% at long range, which is the inverse of the crystal's electronic permittivity, and is half way between at 0.3 Å.", "At each structure's end our DFT code searched for a lower electronic state, with the net spin free. The atoms were held in that search, so it can miss a state that is lower only once they have moved. For the states that count it found none more than 0.03 eV lower.", "With r²SCAN, VASP also relaxed the states that are stable or nearly so in a larger supercell, of 160 atoms whose images lie 13.1 Å apart, and corrected them likewise. That changed their energies by +0.06 eV at +3, +0.01 eV at +2, +0.02 eV at +1 and −0.03 eV at 0. DD-RSH-CAM wasn't run in that cell, and its energies at those charges are given the same changes. Any other charge takes the change of the nearest one that was repeated without a trapped carrier. Where its own hole is spread and not trapped, that state takes the change of the one without it.", "As the Fermi level rises through the gap, the defect's charge goes from +4 to +2, then 0. (+4/+2) lies 1.28 eV above the valence-band top and 4.45 eV below the conduction-band bottom. It takes more than one electron at once (negative U), and there the charge +3 lies 0.25 eV higher. (+2/0) lies 1.96 eV above the valence-band top and 3.78 eV below the conduction-band bottom. It takes more than one electron at once (negative U), and there the charge +1 lies 0.41 eV higher. No negative state was found to be stable in the gap.", "Counting from the valence-band top, the study from r²SCAN's energies, in HSE06's gap of 3.9 eV, has (+3/+2) at 0.03 eV; (+2/+1) at 0.41 eV; (+1/0) at 0.88 eV. That puts (+3/+2) 3.84 eV, (+2/+1) 3.46 eV and (+1/0) 2.99 eV below HSE06's conduction-band bottom. Not all of that study's levels are settled.", "At a charge of 0, it has 2 Zn at 2.25 Å and 2 Mg at 2.33 to 2.37 Å, where O had 2 Mg at 1.97 Å and 2 Zn at 1.98 Å. At a charge of +2, it has 1 O at 1.68 Å, where O had 2 Mg at 1.97 Å and 2 Zn at 1.98 Å (of which 2 Mg are now 2.37 to 2.63 Å away and 2 Zn are now 2.46 Å away), and lies 0.5 Å off the site, and one O atom has moved 1.0 Å towards the defect's site.", "The defect's own relaxation in DD-RSH-CAM gained 0.11 eV at +4, 0.40 eV at +3, 0.10 eV at +2, 0.18 eV at +1 and 0.02 eV at 0.", "The following capture's numbers are only for information, and aren't settled, since one of its two states isn't counted as stable. At a charge of +2 the defect can capture an electron from the conduction-band bottom, which frees 3.37 eV. The atoms then move, by 8.2 amu^½ Å in mass-weighted distance, and give 2.73 eV to phonons, so the emission peaks at 0.64 eV. Of that relaxation, 0.29 eV is the correction for the cell's size, mostly for the ions' polarisation beyond it. The motion and its forces are only those within the cell. By the forces that set off that motion, the phonons' mean energy is 27 meV, and so the Huang–Rhys factor is 100. That makes the band 0.64 eV wide at half its height in the cold, and 0.93 eV at 300 K. The two states' parabolas cross 0.04 eV up, which is the classical barrier to capture without light. Any error in DD-RSH-CAM's gap passes into these energies. This capture is at the level (+2/+1), 2.36 eV above the valence-band top and 3.37 eV below the conduction-band bottom. That isn't among the levels above, since the state at a charge of +1 misses being stable by 0.41 eV where it comes nearest. In that state, with one unpaired electron and 60% of the atoms' spin on one S, it has 2 Zn at 2.38 Å and 2 Mg at 2.40 to 2.47 Å, where O had 2 Mg at 1.97 Å and 2 Zn at 1.98 Å.", "In our tests on oxides of Zn, Cd or main-group metals, DD-RSH-CAM's gap was usually wider than the measured one, in nine of them by 0.7 eV on average. So this gap may be too wide, and levels may lie nearer one edge or both than is given.", "No charge more positive than +4 was calculated, though it may reach one, so a level may be missing, and the formation energy too high."]}, "run_times": ["HSE06 single point, with a search for lower states, in our DFT code, 2 runs (64 atoms): 159 to 423 s each on 8 vCPUs (AMD EPYC, Intel Xeon).", "HSE06 relaxation, with a search for lower states, in our DFT code, 7 runs (64 atoms): 133 to 597 s each on 8 vCPUs (AMD EPYC, Intel Xeon).", "HSE06 band edges of the host in our DFT code (8 atoms): 12 s on 16 vCPUs (AMD EPYC).", "HSE06 relaxation of the host's own cell in our DFT code (8 atoms): 16 s on 8 vCPUs (AMD EPYC).", "HSE06 band edges of the host in our DFT code (8 atoms): 24 s on 8 vCPUs (AMD EPYC).", "DD-RSH-CAM single point, with a search for lower states, in our DFT code, 2 runs (64 atoms): 240 to 335 s each on 8 vCPUs (AMD EPYC).", "DD-RSH-CAM relaxation, with a search for lower states, in our DFT code, 7 runs (64 atoms): 191 to 2,580 s each on 8 vCPUs (AMD EPYC, Intel Xeon).", "DD-RSH-CAM band edges of the host in our DFT code (8 atoms): 14 s on 16 vCPUs (AMD EPYC).", "DD-RSH-CAM relaxation of the host's own cell in our DFT code (8 atoms): 81 s on 8 vCPUs (Intel Xeon).", "DD-RSH-CAM band edges of the host in our DFT code (8 atoms): 54 s on 8 vCPUs (Intel Xeon).", "HSE06 single point of a reference in our DFT code, 2 runs (2 to 32 atoms): 10 to 114 s each on 8 vCPUs (AMD EPYC).", "r²SCAN single point, with a search for lower states, in our DFT code, 5 runs (64 atoms): 29 to 93 s each on 8 vCPUs (AMD EPYC, Intel Xeon).", "r²SCAN single point of a reference in our DFT code, 2 runs (2 to 32 atoms): 9 to 12 s each on 8 vCPUs (AMD EPYC).", "G₀W₀ of the host in our DFT code (8 atoms): 10 s on 16 vCPUs (AMD EPYC).", "G₀W₀ of a doped supercell in our DFT code (64 atoms): 99 s on 16 vCPUs (AMD EPYC)."]}